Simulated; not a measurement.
{"formula": "Ba2GeP2", "space_group": "P2_1/c", "property": "phonon spectrum", "method": {"name": "harmonic phonons by finite displacements in r²SCAN+rVV10", "program": "The DFT code for the forces and phonopy 4.13 for the interpolation, with our own scripts for the force constants and sums", "known_error": "In our tests of r²SCAN on insulators without moments, the highest optical frequency at Γ, without any longitudinal shift, was typically 1.3% from the measured one (91 crystals) and the entropy at 298 K 1.2% (62), with nine in ten within about 6 and 4%, but one soft polar mode was 30% too low."}, "notes": ["The force constants are from frozen waves at 8 distinct wavevectors, on a superlattice that is at least 14 Å across.", "The LO–TO splitting is from Born charges and ε∞ found by perturbation theory with r²SCAN.", "The optical frequencies at Γ are without the shift of the longitudinal modes.", "The sums over the modes are given whether or not the crystal survives to each temperature, and leave out anharmonicity and thermal expansion.", "An instability between the calculated wavevectors could be missed, as could a weak one to a uniform strain.", "The Debye temperature is that of a Debye spectrum with the same mean frequency, and can lie far from the usual one, which rests on the sound waves.", "The dispersion's lines are in the reciprocal axes of the conventional cell, and run from Γ up to the wave that doubles the primitive cell. A point with * is interpolated, which is least sure for the lowest branches, and can make a real mode imaginary. At ζ = 0 the longitudinal modes have their shift for that direction.", "Wavevectors q are in the reciprocal axes of the conventional cell."], "caution": "The crystal's structure or ground state is in some doubt; see the notes after the results.", "values": {"has_imaginary_modes": false, "highest_frequency_cm-1": 392, "optical_frequencies_at_gamma_cm-1": [57, 59, 60, 63, 65, 70, 70, 71, 73, 78, 78, 83, 84, 84, 86, 86, 92, 96, 105, 106, 107, 109, 112, 114, 120, 122, 130, 132, 137, 137, 147, 156, 156, 161, 163, 166, 168, 176, 176, 192, 192, 192, 193, 199, 208, 218, 220, 235, 236, 324, 324, 349, 351, 361, 363, 365, 368], "highest_longitudinal_frequency_at_gamma_cm-1": 392, "frequencies_at_zone_boundary_cm-1": {"q = (0, 1/2, 0)": [34, 34, 44, 44, 60, 60, 64, 64, 68, 68, 73, 73, 80, 80, 82, 82, 85, 85, 89, 89, 94, 94, 103, 103, 110, 110, 113, 113, 132, 132, 136, 136, 146, 146, 157, 157, 165, 165, 168, 168, 179, 179, 192, 192, 193, 193, 214, 214, 216, 216, 236, 236, 324, 324, 350, 350, 363, 363, 370, 370], "q = (0, 0, 1/2)": [40, 40, 49, 49, 61, 61, 67, 67, 72, 72, 74, 74, 76, 76, 79, 79, 88, 88, 91, 91, 97, 97, 104, 104, 109, 109, 112, 112, 129, 129, 137, 137, 143, 143, 158, 158, 159, 159, 164, 164, 182, 182, 187, 187, 197, 197, 203, 203, 217, 217, 238, 238, 317, 317, 352, 352, 366, 366, 382, 382], "q = (1/2, 0, 0)": [42, 44, 46, 47, 61, 62, 65, 68, 70, 72, 77, 77, 78, 79, 81, 81, 82, 82, 86, 93, 94, 96, 100, 107, 110, 112, 113, 117, 122, 130, 131, 135, 136, 147, 153, 155, 167, 167, 168, 169, 172, 174, 187, 192, 196, 200, 208, 212, 214, 226, 238, 238, 320, 341, 351, 353, 363, 364, 364, 366], "q = (1/2, 1/2, 0)": [47, 47, 54, 54, 57, 57, 64, 64, 67, 67, 75, 75, 81, 81, 83, 83, 87, 87, 90, 90, 93, 93, 101, 101, 104, 104, 113, 113, 132, 132, 134, 134, 144, 144, 161, 161, 162, 162, 169, 169, 172, 172, 190, 190, 198, 198, 211, 211, 216, 216, 238, 238, 330, 330, 352, 352, 364, 364, 367, 367], "q = (0, 1/2, 1/2)": [50, 50, 55, 55, 61, 61, 65, 65, 69, 69, 73, 73, 77, 77, 82, 82, 87, 87, 90, 90, 95, 95, 104, 104, 108, 108, 115, 115, 123, 123, 138, 138, 144, 144, 158, 158, 164, 164, 165, 165, 181, 181, 189, 189, 194, 194, 207, 207, 215, 215, 238, 238, 317, 317, 352, 352, 369, 369, 376, 376], "q = (1/2, 1/2, 1/2)": [52, 52, 54, 54, 59, 59, 67, 67, 72, 72, 74, 74, 76, 76, 82, 82, 82, 82, 91, 91, 96, 96, 104, 104, 106, 106, 113, 113, 126, 126, 136, 136, 143, 143, 163, 163, 164, 164, 166, 166, 176, 176, 191, 191, 195, 195, 209, 209, 214, 214, 235, 235, 318, 318, 353, 353, 371, 371, 372, 372], "q = (1/2, 0, 1/2)": [54, 54, 60, 60, 60, 60, 61, 61, 69, 69, 74, 74, 77, 77, 79, 79, 85, 85, 89, 89, 92, 92, 105, 105, 110, 110, 113, 113, 128, 128, 136, 136, 141, 141, 159, 159, 160, 160, 169, 169, 180, 180, 189, 189, 194, 194, 211, 211, 214, 214, 235, 235, 318, 318, 352, 352, 370, 370, 375, 375]}, "dispersion_cm-1": {"(ζ, 0, 0)": {"ζ = 0": [0, 0, 0, 57, 59, 60, 63, 65, 70, 70, 71, 73, 78, 78, 83, 83, 84, 86, 87, 92, 96, 105, 107, 109, 112, 113, 114, 120, 122, 131, 132, 137, 147, 148, 156, 156, 161, 163, 167, 168, 176, 177, 192, 192, 192, 199, 206, 217, 218, 220, 235, 236, 323, 342, 349, 351, 361, 363, 365, 369], "ζ = 1/4*": [24, 26, 42, 55, 58, 60, 61, 68, 68, 72, 74, 74, 75, 79, 82, 83, 83, 84, 86, 91, 96, 102, 107, 107, 110, 113, 113, 119, 122, 130, 132, 136, 140, 147, 154, 156, 165, 166, 167, 168, 173, 177, 189, 192, 195, 202, 203, 215, 216, 223, 237, 237, 322, 342, 351, 351, 362, 363, 365, 368], "ζ = 1/2": [42, 44, 46, 47, 61, 62, 65, 68, 70, 72, 77, 77, 78, 79, 81, 81, 82, 82, 86, 93, 94, 96, 100, 107, 110, 112, 113, 117, 122, 130, 131, 135, 136, 147, 153, 155, 167, 167, 168, 169, 172, 174, 187, 192, 196, 200, 208, 212, 214, 226, 238, 238, 320, 341, 351, 353, 363, 364, 364, 366]}, "(0, ζ, 0)": {"ζ = 0": [0, 0, 0, 57, 59, 60, 63, 65, 69, 70, 71, 73, 78, 78, 83, 83, 84, 86, 86, 92, 96, 105, 106, 107, 109, 113, 114, 122, 124, 130, 132, 137, 137, 151, 156, 156, 161, 164, 166, 176, 176, 182, 192, 192, 193, 193, 208, 215, 218, 220, 235, 236, 324, 324, 349, 351, 361, 365, 368, 372], "ζ = 1/4*": [18, 23, 34, 49, 58, 60, 64, 64, 67, 69, 71, 75, 77, 81, 82, 84, 84, 86, 89, 91, 94, 98, 104, 108, 110, 111, 114, 115, 127, 133, 133, 137, 140, 150, 156, 158, 160, 165, 166, 173, 177, 181, 192, 192, 193, 193, 210, 215, 217, 218, 235, 236, 324, 324, 350, 351, 361, 365, 369, 371], "ζ = 1/2": [34, 34, 44, 44, 60, 60, 64, 64, 68, 68, 73, 73, 80, 80, 82, 82, 85, 85, 89, 89, 94, 94, 103, 103, 110, 110, 113, 113, 132, 132, 136, 136, 146, 146, 157, 157, 165, 165, 168, 168, 179, 179, 192, 192, 193, 193, 214, 214, 216, 216, 236, 236, 324, 324, 350, 350, 363, 363, 370, 370]}, "(0, 0, ζ)": {"ζ = 0": [0, 0, 0, 57, 59, 60, 63, 65, 70, 71, 71, 73, 78, 78, 83, 83, 84, 86, 87, 92, 96, 105, 106, 107, 109, 113, 114, 120, 122, 131, 132, 137, 147, 150, 156, 156, 161, 163, 168, 168, 176, 180, 192, 192, 192, 199, 199, 211, 218, 220, 235, 236, 323, 324, 349, 351, 361, 363, 365, 392], "ζ = 1/4*": [23, 25, 51, 54, 59, 61, 65, 66, 67, 69, 70, 74, 75, 77, 78, 84, 84, 85, 92, 94, 95, 103, 103, 104, 110, 112, 114, 117, 122, 131, 136, 137, 146, 146, 156, 156, 160, 164, 166, 166, 177, 182, 190, 190, 194, 199, 200, 208, 217, 219, 236, 238, 320, 320, 350, 352, 363, 364, 373, 389], "ζ = 1/2": [40, 40, 49, 49, 61, 61, 67, 67, 72, 72, 74, 74, 76, 76, 79, 79, 88, 88, 91, 91, 97, 97, 104, 104, 109, 109, 112, 112, 129, 129, 137, 137, 143, 143, 158, 158, 159, 159, 164, 164, 182, 182, 187, 187, 197, 197, 203, 203, 217, 217, 238, 238, 317, 317, 352, 352, 366, 366, 382, 382]}}, "density_of_states": {"bin_width_cm-1": 20, "percent_of_modes": [0, 1, 7, 16, 12, 10, 7, 6, 10, 7, 7, 4, 0, 0, 0, 1, 2, 3, 6, 0]}, "mean_frequency_cm-1": 155, "mean_frequency_by_element_cm-1": {"Ba": 86, "Ge": 170, "P": 216}, "debye_temperature_of_the_mean_frequency_K": 297, "widest_gap_cm-1": 78, "branch_groups": [{"branches": 50, "range_cm-1": [0, 226], "kinetic_energy_percent": {"Ba": 48, "P": 35, "Ge": 17}}, {"branches": 2, "range_cm-1": [235, 239], "kinetic_energy_percent": {"Ge": 61, "P": 39}}, {"branches": 2, "range_cm-1": [317, 342], "kinetic_energy_percent": {"P": 88, "Ge": 12}}, {"branches": 2, "range_cm-1": [349, 353], "kinetic_energy_percent": {"P": 74, "Ge": 26}}, {"branches": 4, "range_cm-1": [361, 392], "kinetic_energy_percent": {"P": 67, "Ge": 32}}], "zero_point_energy_meV_per_atom": 28.8, "vibrational_free_energy_meV_per_atom": {"50 K": 28, "100 K": 23, "200 K": 0, "298 K": -33, "600 K": -179, "1000 K": -432}, "vibrational_entropy_J_per_K_mol_atoms": {"50 K": 5.3, "100 K": 14.5, "200 K": 28.2, "298 K": 37.3, "600 K": 54.2, "1000 K": 66.8}, "isochoric_heat_capacity_J_per_K_mol_atoms": {"50 K": 9.5, "100 K": 16.9, "200 K": 22.0, "298 K": 23.5, "600 K": 24.6, "1000 K": 24.8}, "isochoric_specific_heat_at_298_K_J_per_g_K": 0.287, "mean_on_site_force_constant_N_per_m": {"Ba": 68, "Ge": 166, "P": 99}, "rms_displacement_along_one_axis_at_298_K_Å": {"Ba": 0.104, "Ge": 0.098, "P": 0.104}, "rms_displacement_along_one_axis_at_0_K_Å": {"Ba": 0.04, "Ge": 0.044, "P": 0.055}, "rms_displacement_by_axis_at_298_K_Å": {"Ba": {"a": 0.108, "b": 0.102, "c": 0.102}, "Ge": {"a": 0.096, "b": 0.105, "c": 0.094}, "P": {"a": 0.103, "b": 0.111, "c": 0.099}}}, "structure": {"cell": {"a": 8.561, "b": 9.536, "c": 7.493, "beta": 105.97}, "sites": [["Ba", "4e", 0.0077, 0.1427, 0.2611], ["Ba", "4e", 0.4805, 0.6628, 0.0993], ["Ge", "4e", 0.357, 0.0296, 0.9737], ["P", "4e", 0.2369, 0.5988, 0.6582], ["P", "4e", 0.2446, 0.096, 0.6726]], "relaxed_in": "r²SCAN+rVV10", "starting_structure": "a calculated one from the Materials Project"}, "ground_state": {"method": "r²SCAN+rVV10", "program": "dft", "energy_above_hull_meV_per_atom": 0, "magnetic_order": "none"}, "notes_on_the_results": {"notes": ["The zone's boundary is listed only where a wave doubles the cell. The softest mode there has 70% of its kinetic energy on Ba, 16% on Ge and 14% on P.", "The remaining notes are on the crystal's structure and ground state.", "At its size, the gap in r²SCAN+rVV10 is typically 20 to 40% too narrow, by our tests, and can be under half the real one."]}, "run_times": {"this_property": ["r²SCAN+rVV10 single point, 141 runs: from 23 s (20 atoms, 128 k-points) to 1.8 min (40 atoms, 64 k-points) on 16 vCPUs (AMD EPYC), summing to 2.7 h.", "r²SCAN DFPT permittivity and Born charges with their ground state (20 atoms, 40 k-points, further k-points of its own for the field's response): 2.7 min on 16 vCPUs (AMD EPYC).", "phonopy, phonon spectrum and thermal properties from given force constants (20 atoms): 4 s on 4 vCPUs (AMD EPYC).", "phonopy, phonon density of states from given force constants (20 atoms): 2 s on 4 vCPUs (AMD EPYC).", "phonopy, phonon dispersion from given force constants (20 atoms): 2 s on 4 vCPUs (AMD EPYC).", "Together these used 43 vCPU-hours."]}}